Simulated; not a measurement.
{"formula": "Sr4Cu2WMoO12", "space_group": "P4/m", "property": "magnetic ground state among collinear orders", "method": {"name": "r²SCAN", "program": "dft", "known_error": "On insulators without a U in our tests, it told rightly whether a magnet has a net moment or is an antiferromagnet in 124 of 135, missed measured ordered moments by 0.4 μB on average, and gave an order to 9 of 22 that really have none. Its competing phases and elements may have used any of our builds. Put on one zero, their energies agreed within 0.13 meV per atom in nine of ten, but about one magnetic run in fifty ended in another state."}, "notes": ["The moments are spins alone, and a site's is that within a sphere whose radius is about 0.4 of its atom's shortest bond.", "A label such as Cu1 counts that element's sites, in the structure's order.", "The values with spin–orbit coupling rest on a further run, with no atom moved and the spins started along c. All the others leave it out."], "caution": "Some of these results are doubtful; see the notes after them.", "structure": {"cell": {"a": 5.384, "c": 8.533}, "sites": [["Sr", "4i", 0, 0.5, 0.2489], ["Cu", "1a", 0, 0, 0], ["Cu", "1d", 0.5, 0.5, 0.5], ["W", "1b", 0, 0, 0.5], ["Mo", "1c", 0.5, 0.5, 0], ["O", "2g", 0, 0, 0.275], ["O", "2h", 0.5, 0.5, 0.2244], ["O", "4j", 0.207, 0.2984, 0], ["O", "4k", 0.1999, 0.7058, 0.5]], "relaxed_in": "r²SCAN", "starting_structure": "a calculated one from the Alexandria database"}, "values": {"magnetic_order": "antiferromagnetic", "kind_of_order_is_decided_in_this_method": true, "net_moment_μB_per_formula_unit": 0.0, "site_moments_μB": {"Cu1": [0.66, -0.66], "Cu2": [0.68, -0.68], "O3": [0.05, -0.05], "O4": [0.05, -0.05]}, "with_spin_orbit": {"sizes_of_spin_moments_μB": {"Cu": 0.67}}, "without_it_on_the_same_k_points": {"sizes_of_spin_moments_μB": {"Cu": 0.67}}, "list_of_orders": [{"order": "the ground state's order (spins opposed in half of the Cu1–Cu1 pairs at 5.39 Å, half of the Cu2–Cu2 pairs at 5.39 Å and half of the Cu1–Cu2 pairs at 5.72 Å)", "energy_meV_per_magnetic_atom": -30}, {"order": "spins opposed in all of the Cu1–Cu1 pairs at 5.39 Å, all of the Cu2–Cu2 pairs at 5.39 Å and half of the Cu1–Cu2 pairs at 5.72 Å", "energy_meV_per_magnetic_atom": -11.2}, {"order": "spins opposed in all of the Cu1–Cu1 pairs at 5.39 Å, none of the Cu2–Cu2 pairs at 5.39 Å and half of the Cu1–Cu2 pairs at 5.72 Å", "energy_meV_per_magnetic_atom": -7.2}, {"order": "parallel spins", "energy_meV_per_magnetic_atom": 0}]}, "ground_state": {"method": "r²SCAN", "program": "dft", "energy_above_hull_meV_per_atom": 34}, "notes_on_the_results": {"notes": ["By their coarse meshes of k-points, the list's energies can be several meV off.", "Spins are opposed in half of the Cu1–Cu1 pairs at 5.38 Å and in half of the Cu2–Cu2 pairs at 5.38 Å. The spins form (100) layers 2.7 Å apart, two up and two down.", "This is the lowest state found from seven collinear starts. The list's distances and energies, per Cu, are from rougher runs with fewer k-points, on the structure relaxed from parallel spins. With the two compared states relaxed and with the full k-points, this state lies 30 meV per Cu below parallel spins. The list leaves out further states, from +0.2 up.", "Without a U, the gap in r²SCAN of a compound with moments on an open d shell can be several times too narrow."]}}